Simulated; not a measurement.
{"formula": "Cu2CdSnSe4", "space_group": "I-42m", "property": "core-level shift in X-ray photoemission", "of": {"line": "Cu 2p", "reference": "copper, in space group 225"}, "method": {"name": "r²SCAN without spin–orbit coupling, with a core electron taken out of one atom in a supercell of 64 atoms, and the valence electrons relaxed (ΔSCF). Our own script subtracts the reference crystal's result", "program": "VASP 6.6.1", "known_error": "In our tests on 43 lines of metals it missed the measured shifts by 0.3 eV on average, and Pd's and Pt's in intermetallics were about 0.6 too high."}, "notes": ["A positive shift is a higher binding energy than the reference's. The initial-state part is from the level's depth in the ground state, and the screening part is positive where the hole is screened less well than in the reference. Satellites, vibrations and surfaces are left out.", "The level's depth is from the crystal's own cell, and the screening part from two runs of the supercell with the same settings, with the hole and without. There the hole's atom is a species of its own, and the others may have softer PAW files.", "The reference was calculated at its measured structure.", "The remaining notes are on the crystal's structure and ground state.", "r²SCAN puts Cu's and Ag's filled d levels too high, so such a compound's gap is typically 0.6 to 1.1 eV too narrow, and can close."], "caution": "Some of these results are doubtful; see the notes after them.", "structure": {"cell": {"a": 5.853, "c": 11.467}, "sites": [["Cu", "4d", 0, 0.5, 0.25], ["Cd", "2a", 0, 0, 0], ["Sn", "2b", 0, 0, 0.5], ["Se", "8i", 0.2441, 0.2441, 0.3595]], "relaxed_in": "r²SCAN", "starting_structure": "a measured one from the Crystallography Open Database"}, "values": {"binding_energy_from_the_fermi_level_eV": 932.12, "binding_energy_shift_eV": -0.58, "initial_state_part_eV": -1.32, "screening_part_eV": 0.73, "counted_from": "the Fermi level", "reference_counted_from": "the Fermi level"}, "ground_state": {"method": "r²SCAN", "program": "our DFT code", "energy_above_hull_meV_per_atom": 7, "magnetic_order": "none"}, "notes_on_the_results": {"notes": ["The crystal has too few states at the Fermi level to take the hole's electron, so the supercell is left charged, with no correction for that. The energies may be too low by 0.1 to 0.3 eV."]}, "run_times": {"this_property": ["VASP, r²SCAN ground state with its core levels, 2 runs: 18 s (1 atom, 26×26×26 k-mesh) and 2.6 min (8 atoms, 432 k-points) on 16 vCPUs.", "VASP, r²SCAN ΔSCF core-level binding energy from a ground state and a core-hole run, 3 runs: from 3.9 min (27 atoms, 4×4×4 k-mesh) to 24 min (64 atoms, 16 k-points) on 16 vCPUs (AMD EPYC), summing to 38 min.", "Together these used 11 vCPU-hours.", "Its runs, timed or not, include those on its reference."]}}